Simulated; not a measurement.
{"formula": "Al2O3", "space_group": "Pna2_1", "property": "point defect", "of": {"defect": "interstitial Al"}, "method": {"name": "HSE06 supercell at one k-point, with the atoms held where r²SCAN left them after a search in PBEsol, and corrected for its size", "program": "VASP 6.6.1, with our DFT code for the band gap and the permittivities, and pydefect 0.10.1 for the correction", "known_error": "This sort of defect wasn't checked systematically, but donors' levels deeper than 0.1 eV were 0.3 eV from measured ones on average, and anion vacancies' 0.5 eV."}, "notes": ["Charges from +3 to +1 were calculated, in a supercell of 80 atoms whose images lie 9.6 Å apart. There, at one mean-value k-point, away from Γ, VASP relaxed eleven defect structures with PBEsol, and then, with r²SCAN, the best at each charge that the defect held. A relaxation stops, often at its first step in the second functional, once it is predicted to gain under 4 meV more in the first or 8 meV in the second, and that gain is counted. One that runs out of steps may have up to 50 meV left. The size correction (after Kumagai and Oba) uses a static permittivity of 11.0 to 11.5 by axis.", "Only its likeliest places were calculated, so a lower one may have been missed. Only the nearest neighbours are listed, so longer bonds may be left out.", "The remaining notes are on the crystal's structure and ground state.", "A real form can lie above another if it is made at high pressure or temperature. DFT can also misrank two forms, as r²SCAN puts rutile above anatase, and hcp Co above bcc.", "The gap in r²SCAN is typically 20 to 30% too narrow, by our tests."], "caution": "Some of these results are doubtful; see the notes after them.", "structure": {"cell": {"a": 4.837, "b": 8.312, "c": 8.937}, "sites": [["Al", "4a", 0.1732, 0.0305, 0], ["Al", "4a", 0.1837, 0.66, 0.0098], ["Al", "4a", 0.1861, 0.346, 0.7881], ["Al", "4a", 0.177, 0.3476, 0.2007], ["O", "4a", 0.0204, 0.8243, 0.1288], ["O", "4a", 0.0216, 0.4881, 0.6353], ["O", "4a", 0.0186, 0.1685, 0.1411], ["O", "4a", 0.1567, 0.6686, 0.3742], ["O", "4a", 0.157, 0.999, 0.4054], ["O", "4a", 0.1567, 0.3388, 0.3997]], "relaxed_in": "r²SCAN", "starting_structure": "a measured one from the Crystallography Open Database"}, "values": {"host_band_gap_eV": 7.0, "stable_charges": null, "transition_levels": [{"charges": "+3/+1", "above_valence_band_eV": null, "below_conduction_band_eV": null}, {"charges": "+1/0", "above_valence_band_eV": null, "below_conduction_band_eV": null}]}, "ground_state": {"method": "r²SCAN", "program": "our DFT code", "energy_above_hull_meV_per_atom": 25, "magnetic_order": "none"}, "notes_on_the_results": {"notes": ["VASP then ran HSE06 on three of the defect's structures and on the perfect cell, with the atoms held. Those are the states that were stable in r²SCAN or might become so, and the hybrid hasn't tested any other charge. The valence-band top is the perfect cell's highest level, moved by r²SCAN's step from its k-point to the true top, and the gap of 7.0 eV is HSE06's by our DFT code.", "As the Fermi level rises through the gap, the defect's charge seems to go from +3 to +1, then 0. (+3/+1) isn't settled: at a charge of +2, the search for a trapped electron found only one that has at most a quarter of its orbital on any one atom, and whose depth this method can't give. Such a carrier can still be a small polaron that one atom shares with its neighbours. By r²SCAN or r²SCAN+rVV10, with the self-interaction taken out, most that we examined had over two thirds of their orbital on seven atoms. Whatever that state's energy, the charges +3 and +1 cross 6.67 eV above the valence-band top and 0.33 eV below the conduction-band bottom. The charge of +1 may not be stable at all, since the state at a charge of +2 may lie lower. (+1/0) is shallow: no supercell had that charge, and a hydrogen-like model with a calculated band mass of 0.39 free-electron masses binds it by roughly 0.041 eV. No negative state was found to be stable in the gap.", "Counting from the valence-band top, the study from r²SCAN's energies, in the same gap, has (+3/+2) not settled; (+2/+1) not settled; (+1/0) shallow, about 0.041 eV from the conduction-band bottom by a hydrogen-like model. Not all of that study's levels are settled.", "At a charge of +3, it has 6 O at 1.84 to 2.06 Å, and one Al atom has moved 1.6 Å away from it. At a charge of +1, it has 3 O at 1.75 to 1.82 Å, and one O atom has moved 0.9 Å off its site.", "In HSE06 some of the charge is in a band at a charge of +2, so that state is left out.", "No run was made at a charge of 0, so a deeper state there isn't ruled out. No run was made at a negative charge, since the search stops where PBEsol shows no level of the defect's own for more electrons, so such a state isn't ruled out.", "These further numbers aren't settled. A state at a charge of +2 isn't counted, since some of the charge is in a band. If it is counted, then by HSE06's own states, at +3, +2 and +1, the metastable (+3/+2) lies 0.15 eV below the conduction-band bottom. The energy of an electron in a wide orbital depends on the cell. At its one k-point, the perfect crystal's lowest empty level lies 0.80 eV above the conduction-band bottom, and the electron gains up to 0.18 eV by exchange with itself.", "HSE06 often makes so wide a gap too narrow, by a few tenths of an eV or, in the widest, by over 2 eV, so levels may lie further from one edge or both than is given, and one just inside the true gap may be missed.", "The remaining notes are on the crystal's structure and ground state.", "The crystal lies 25 meV per atom above another structure of this formula, a measured one (COD 2300448) in space group R-3c."]}, "run_times": {"this_property": ["Our DFT code, r²SCAN single point (40 atoms, 24 k-points): 17 s on 4 vCPUs (AMD EPYC).", "Our DFT code, HSE06 single point (40 atoms, 16 k-points): 67 s on 16 vCPUs (AMD EPYC).", "Our DFT code, r²SCAN single point with band energies (40 atoms, 54 k-points, bands at 4 k-points): 10 s on 16 vCPUs (AMD EPYC).", "Our DFT code, r²SCAN DFPT Γ-point phonons, permittivity and Born charges with their ground state (40 atoms, 24 k-points, further k-points of its own for the field's response): 94 s on 16 vCPUs (AMD EPYC).", "pydefect, finite-size charge corrections, 20 runs: 1 to 3 s each on 4 vCPUs, summing to 39 s.", "Its runs, timed or not, include those on the perfect crystal, and the semilocal search for the defect's structures."]}}